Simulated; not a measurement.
{"formula": "CuP3O9", "space_group": "Cc", "property": "band gap", "method": {"name": "HSE06, without phonons or spin–orbit coupling", "program": "dft", "known_error": "In our tests on nine magnetic oxides of copper, HSE06's gap was always wider than the measured one, by 1.4 eV on average."}, "notes": ["The least direct gap is taken within one spin.", "Coordinates of k are in the reciprocal axes of the conventional cell.", "The remaining notes are on the crystal's structure and ground state.", "r²SCAN can choose the wrong magnetic order, or give one to a crystal that really has none."], "caution": "The crystal's structure or ground state is in some doubt; see the notes after the results.", "structure": {"cell": {"a": 12.91, "b": 6.388, "c": 9.269, "beta": 126.81}, "sites": [["Cu", "4a", 0, 0.2398, 0], ["P", "4a", 0.1345, 0.1022, 0.8203], ["P", "4a", 0.2435, 0.4534, 0.7368], ["P", "4a", 0.3646, 0.086, 0.6791], ["O", "4a", 0.0211, 0.1115, 0.8257], ["O", "4a", 0.1211, 0.038, 0.1813], ["O", "4a", 0.1546, 0.4017, 0.0852], ["O", "4a", 0.1629, 0.3303, 0.7866], ["O", "4a", 0.2659, 0.0539, 0.01], ["O", "4a", 0.2802, 0.2855, 0.6477], ["O", "4a", 0.3584, 0.4602, 0.4103], ["O", "4a", 0.3975, 0.0235, 0.3444], ["O", "4a", 0.4754, 0.1461, 0.6769]], "relaxed_in": "r²SCAN", "starting_structure": "a calculated one from the Alexandria database"}, "values": {"band_gap_eV": 2.38, "gap_type": "indirect", "valence_top_at": "Γ", "conduction_bottom_at": "zone-boundary point k = (0.5, 0.5, 0)", "least_direct_gap_eV": 2.43, "least_direct_gap_at": "Γ"}, "ground_state": {"method": "r²SCAN", "program": "dft", "energy_above_hull_meV_per_atom": 20, "band_gap_eV": 1.14, "magnetic_order": "ferromagnetic", "kind_of_order_is_decided_in_this_method": false}, "notes_on_the_results": {"notes": ["Both edges belong to the minority spin.", "The remaining notes are on the crystal's structure and ground state.", "The magnetic order is undecided, since the lowest states are too close to rank with confidence.", "The gap depends on the order: in r²SCAN and on the same k-points, another state, with opposed spins and no net moment, has a gap that is 0.15 eV wider."]}, "run_times": {"this_property": ["HSE06 single point with band energies (26 atoms, 30 k-points, bands at 8 k-points, spin-polarised): 2.4 min on 16 vCPUs (AMD EPYC)."]}}